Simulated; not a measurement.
{"formula": "NaCdIn2(PO4)3", "space_group": "C2/c", "property": "relaxed structure and formation energy", "method": {"name": "r²SCAN", "program": "dft", "known_error": "On oxides and halides in our tests, it missed measured formation enthalpies by 0.07 eV per atom and volumes by 1% on average. Its competing phases and elements may have used any of our builds. Put on one zero, their energies agreed within 0.13 meV per atom in nine of ten, but about one magnetic run in fifty ended in another state."}, "notes": ["A learned potential took the relaxation's first steps, and DFT finished it. No distortion of lower symmetry was looked for, except any that an order of spins or orbitals brings, so the crystal may be unstable against one.", "The hull is built from a list of measured and predicted phases of these elements, in the same method. Most of those were relaxed by a learned potential and then loosely by DFT, which in a few left the potential's cell as it was.", "A label such as P1 counts that element's sites, in the structure's order.", "Our list of phases has no other structure of this formula, so none was compared.", "The gap in r²SCAN is typically 20 to 30% too narrow, by our tests."], "values": {"formation_energy_eV_per_atom": -2.257, "energy_above_hull_meV_per_atom": 0, "cohesive_energy_eV_per_atom": 4.95, "band_gap_eV": 3.97, "gap_is_direct": false, "least_direct_gap_eV": 3.98, "density_g_per_cm3": 4.43, "volume_Å3_per_atom": 12.82, "magnetic_order": "none", "dimensions_of_bonding": 3, "is_polar": false, "nearest_neighbours_Å": {"P–O": 1.52, "In–O": 2.07, "Cd–O": 2.29, "Na–O": 2.35}, "neighbours": {"Na": "8 O (4 at 2.35 to 2.39, 2 at 2.71 and 2 at 3.08 Å) [2 more O at 3.57 Å]", "Cd": "6 O (2 at 2.29, 2 at 2.30 and 2 at 2.36 Å)", "In": "6 O at 2.07 to 2.27 Å [InO₆ octahedron, uneven bonds, angles 79 to 108°]", "P1 and P2": "4 O at 1.52 to 1.57 Å", "O1 and O4": "1 P at 1.55 Å, 1 In at 2.14 to 2.16 Å and 1 Cd at 2.30 to 2.36 Å", "O2": "1 P at 1.54 Å, 1 In at 2.13 Å and 2 Na at 2.35 and 3.08 Å", "O3": "1 P at 1.53 Å, 1 Cd at 2.29 Å and 2 Na at 2.39 and 2.71 Å", "O5": "1 P at 1.52 Å and 1 In at 2.07 Å (P–O–In 142°)", "O6": "1 P at 1.57 Å and 2 In at 2.18 and 2.27 Å"}, "shortest_distances_of_other_pairs_Å": {"Na–P": 3.22, "Na–Na": 3.3, "In–In": 3.38, "Cd–In": 3.5, "Na–Cd": 3.5, "Na–In": 3.85}, "lowest_mixture_of_other_formulas": [{"formula": "InPO4", "space_group": "Cmcm", "share_of_atoms": 0.421, "formation_energy_eV_per_atom": -2.253, "structure_is_from": "the Materials Project"}, {"formula": "Na3In2(PO4)3", "space_group": "C2/c", "share_of_atoms": 0.351, "formation_energy_eV_per_atom": -2.359, "structure_is_from": "the Materials Project"}, {"formula": "Cd3(PO4)2", "space_group": "P2_1/c", "share_of_atoms": 0.228, "formation_energy_eV_per_atom": -2.043, "structure_is_by_analogy": true}], "energy_above_that_mixture_meV_per_atom": -14}, "measured": ["Measured at an unlisted temperature: a = 12.519 Å, b = 12.959 Å, c = 6.575 Å and β = 115.17° (Antenucci et al., European Journal of Mineralogy 5, 207, 1993; COD 9005133). The relaxed volume is 0.9% larger. In the measured cell, the relaxed fractional coordinates put every atom within 0.07 Å of its measured place.", "Measured: volume 12.70 Å³/atom (diffraction)."], "structure": {"cell": {"a": 12.568, "b": 12.994, "c": 6.599, "beta": 115.32}, "sites": [["Na", "4a", 0, 0, 0], ["Cd", "4e", 0, 0.2378, 0.25], ["In", "8f", 0.2199, 0.3499, 0.131], ["P", "4e", 0, 0.7873, 0.25], ["P", "8f", 0.2443, 0.3901, 0.6364], ["O", "8f", 0.0471, 0.282, 0.9606], ["O", "8f", 0.0932, 0.1401, 0.7351], ["O", "8f", 0.1257, 0.1009, 0.3151], ["O", "8f", 0.1732, 0.3373, 0.4064], ["O", "8f", 0.1914, 0.4943, 0.6458], ["O", "8f", 0.2298, 0.3192, 0.8151]], "relaxed_in": "r²SCAN", "before_relaxation": {"source": "a measured one from the Crystallography Open Database", "space_group": "C2/c", "cell": {"a": 12.519, "b": 12.959, "c": 6.575, "beta": 115.17}, "sites": [["Na", "4a", 0, 0, 0], ["Cd", "4e", 0, 0.2381, 0.25], ["In", "8f", 0.2198, 0.3502, 0.1311], ["P", "4e", 0, 0.7875, 0.25], ["P", "8f", 0.2441, 0.3906, 0.637], ["O", "8f", 0.047, 0.283, 0.96], ["O", "8f", 0.093, 0.14, 0.735], ["O", "8f", 0.123, 0.099, 0.317], ["O", "8f", 0.169, 0.337, 0.402], ["O", "8f", 0.195, 0.498, 0.646], ["O", "8f", 0.227, 0.319, 0.816]]}}, "notes_on_the_results": {"notes": ["Through its 8 O, Na shares faces with 2 Na, edges with 2 Cd and 2 P, and corners with 4 In and 4 P. Through its 6 O, Cd shares edges with 2 Na and 2 In, and corners with 6 P. Through its 6 O, In shares edges with 1 Cd and 1 In, and corners with 2 Na and 6 P. Through its 4 O, P1 shares edges with 2 Na, and corners with 2 Cd and 4 In. Through its 4 O, P2 shares corners with 2 Na, 2 Cd and 4 In.", "The formation energy is relative to bcc Na, hcp Cd, tetragonal In, black P (measured enthalpies usually start from red P or else from white P, which lies higher) and O₂ molecules.", "The relaxed crystal is itself among the listed phases, one from the Materials Project, and the Materials Project or the COD lists a sample in its space group.", "No moments survive from a start with parallel spins.", "The band gap is indirect, from a point near k = (0.17, 0, −0.37) to Γ. The least direct gap lies at Γ. Here k is in the reciprocal axes of the conventional cell."]}, "run_times": {"relaxation_and_ground_state": ["The learned potential PET-MAD, first guess at the structure, which DFT may not use (38 atoms): 17 s on 4 vCPUs (AMD EPYC).", "r²SCAN single point, 2 runs (38 atoms): 12 s (24 k-points, spin-polarised) and 22 s (90 k-points) on 16 vCPUs (AMD EPYC).", "r²SCAN relaxation (38 atoms, 24 k-points, 5 steps): 14 s on 16 vCPUs (AMD EPYC).", "r²SCAN single point with band energies, 3 runs (38 atoms, 24 k-points): from 11 s (bands at 11 k-points) to 21 s (bands at 68 k-points) on 16 vCPUs (AMD EPYC), summing to 45 s.", "Together these used 26 vCPU-minutes."]}}